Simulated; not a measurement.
{"formula": "Ca2B2O5", "space_group": "P2_12_12_1", "property": "effective masses", "method": {"name": "r²SCAN without spin–orbit coupling or phonons, as the bare bands' conductivity masses, averaged over each edge's carriers at 300 K", "program": "The DFT code and BoltzTraP2 26.3.1"}, "notes": ["A carrier's mass is the harmonic mean over directions.", "The distance to the next band is the least at one k-point, among the states within 0.1 eV of the edge.", "Coordinates of k are in the reciprocal axes of the conventional cell.", "The remaining notes are on the crystal's structure and ground state.", "The gap in r²SCAN is typically 20 to 30% too narrow, by our tests."], "caution": "Some of these results are doubtful; see the notes after them.", "structure": {"cell": {"a": 3.545, "b": 6.342, "c": 19.219}, "sites": [["Ca", "4a", 0.2044, 0.1985, 0.2893], ["Ca", "4a", 0.2024, 0.0583, 0.5619], ["B", "4a", 0.1438, 0.4987, 0.5825], ["B", "4a", 0.1845, 0.2844, 0.8437], ["O", "4a", 0.0017, 0.2021, 0.9039], ["O", "4a", 0.188, 0.5151, 0.3523], ["O", "4a", 0.2004, 0.4422, 0.5153], ["O", "4a", 0.2072, 0.3599, 0.635], ["O", "4a", 0.2092, 0.1748, 0.7831]], "relaxed_in": "r²SCAN", "starting_structure": "a measured one from the Crystallography Open Database"}, "values": {"electron_mass_mₑ": 0.55, "electron_masses_by_direction_mₑ": {"along a": 0.44, "along b": 0.61, "along c": 0.66}, "electron_density_of_states_mass_mₑ": 0.55, "effective_density_of_conduction_states_at_300_K_per_cm3": 1e+19, "conduction_bottom_at": "Γ", "distance_to_the_next_conduction_band_eV": 0.14, "hole_mass_mₑ": 8.6, "hole_masses_by_direction_mₑ": {"along b": 5.0, "along a": 9.2, "along c": 26}, "hole_density_of_states_mass_mₑ": 9.2, "effective_density_of_valence_states_at_300_K_per_cm3": 7e+20, "valence_top_at": "zone-boundary point k = (0, 0.5, 0.5)", "distance_to_the_next_valence_band_eV": 0.0}, "ground_state": {"method": "r²SCAN", "program": "dft", "energy_above_hull_meV_per_atom": 0, "magnetic_order": "none"}, "notes_on_the_results": {"notes": ["Two bands meet at the valence top."], "on_the_method": {"known_error": "We have no test on bands as narrow as its holes', whose masses depend strongly on the functional, and whose real carriers often hop as small polarons, while in our tests the electrons' masses of 12 semiconductors were 8% off HSE06's."}}, "run_times": {"this_property": ["r²SCAN single point with band energies, 6 runs (36 atoms, 24 k-points): from 34 s (bands at 36 k-points) to 3.6 min (bands at 320 k-points) on 16 vCPUs, summing to 12 min.", "r²SCAN single point with band energies (36 atoms, 24 k-points, bands at 1 k-point): 38 s on 4 vCPUs (Intel Xeon).", "BoltzTraP2, band interpolation and Boltzmann transport (36 atoms, 10 bands, 295 irreducible k-points): 11 s on 4 vCPUs (Intel Xeon).", "Together these used 3.2 vCPU-hours."]}}